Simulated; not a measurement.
{"what": "The least recoil energy that knocks HfCl off a surface, as in sputtering and in the ion step of plasma atomic layer etching", "surface": "aminated monoclinic HfO₂(001), with 3.8 bridging NH₂ and 3.8 bridging OH per nm², then modified (added HCl: 2 in the cell, or 1.9 per nm²)", "kick": "It's given to the group HfCl, led by its Hf, with ligands that it shared with its neighbours, along the outward normal. All its atoms get the same velocity, whereas a real collision usually hits one. Of a recoil of the Hf alone, only 83% would be the motion of the group as a whole, so its threshold could be quite different.", "series": "Other records change the material, its ending, the modifier, its coverage, the kicked atoms or the angle.", "method": "Born–Oppenheimer molecular dynamics in plane-wave PAW DFT, with r²SCAN in VASP, a cutoff of 400 eV and no dipole correction. It has Γ alone, Gaussian smearing of 0.08 eV, whose free energy it follows, and the PAW files Cl, H, Hf_pv, N and O.", "search": "The kicked atoms are given one common velocity, and the rest start still, at 0 K. Velocity Verlet moves them on VASP's forces, with no thermostat and a time step that keeps each move under about 0.1 Å. As bonds stretch, the electrons are solved again from spin-polarised starts, and a lower state is taken. A trial near the threshold then goes back to about where that state became the lower. The energy that it still gains is added to the outward motion of the kicked atoms and their ligands. A trial ends once the leading atom has turned back, or has come clear, with whatever it carries, by 2.5 Å more than the covalent radii's sum and at least 4 Å, or by 0.8 Å less once it's over the whole slab and pulled by under 0.2 eV/Å. One that does neither in 1.6 ps or 700 steps, or that nears the slab's next image, counts as not leaving. One that is clear counts as leaving if it has energy to spare. That is its kinetic energy along the normal, less the binding that remains and the numerical drift of the total energy, of which a hot molecule, or one with atoms that weren't kicked, is charged only its rise's share. The binding comes from the slab and the fragment calculated apart, each neutral and as it stands. Kicks are tried until one that takes it off and one that doesn't lie within 6%. That assumes that a stronger kick never does less, which can fail where the atom runs into others or can take them with it. Where that seemed likely, a weaker kick was tried too.", "limits": "This is one site and one direction, and counts only the first flight. What leaves is taken to be neutral, and the electrons stay in their lowest state that was found. Their total spin is free to change, which a real flight may be too quick for, and would then cost more. There are no vibrations, which would spread the threshold, and no spin–orbit coupling, which would lower it for a heavy open-shell atom. It isn't the ion energy at which sputtering begins, since an ion passes on only part of its energy, and that has to be turned outwards.", "check_against_measurements": "Three thresholds in r²SCAN were checked against electron-beam damage. A threshold's largest part is the energy to free an atom, which was checked by 24 elements' cohesive energies, without zero-point or spin–orbit terms. In r²SCAN those are a mean of 0.36 eV (6%) off, and the differences between elements 0.51 eV (25%), of which 94% have the right sign. The three thresholds meet the marks that were set beforehand, and those differences miss theirs, of 20%. Neither check has a surface of this sort, so it's unchecked.", "slab": "Hf₃₂Cl₂H₂₆N₈O₆₄, over 106 Å². The slab was cut from the bulk crystal, with 4 trilayers, of which the lowest is held. NH₃ was split on it, at places that were sought with the learned potential PET-MAD and ranked in r²SCAN+rVV10. Its back has the same ending, which is held too. The modified layer is the lowest, in r²SCAN+rVV10 in our DFT code, of those that learned potentials proposed after 6,101 trial structures. A plasma leaves a layer that is less ordered, and often thicker. A search found a rearranged form of the unmodified surface that r²SCAN+rVV10 puts 0.52 eV a cell lower, which wasn't used. Its lattice is r²SCAN+rVV10's, from our DFT code. Its free atoms were relaxed in r²SCAN in VASP, to a largest force of 0.04 eV/Å.", "threshold_in_r²SCAN": {"eV": 24.5, "between_eV": [23.8, 25.11], "found": "as the middle of those two kicks, to within 2.7%", "the_Hf_leaves_just_above_it_as": "HfCl(OH)₃"}, "the_kicked_atoms": {"about": "In r²SCAN, before the kick. Bonds are judged by distance, up to 1.25 times the covalent radii's sum, but none is counted between a compound's cations, and only one for an H on a non-metal. Bader's charges scatter by about 0.1 e between like atoms.", "kicked_mass_Da": 213.9, "depth_of_the_Hf_under_the_highest_atom_Å": 3.18, "bonds_to_the_rest_Å": {"Hf–O": [2.0, 2.02, 2.13, 2.13, 2.14, 2.43], "Cl–Hf": [2.62]}, "bonds_within_the_group_Å": {"Hf–Cl": [2.77]}, "in_the_way": "Going straight, a kicked Hf would pass 1.81 Å from O 78. They're 2.14 Å apart at rest, and their covalent radii sum to 2.41. That atom is carried off too.", "Bader_charges_e": {"the_kicked_Hf": 2.6, "the_whole_group": 1.88, "mean_of_the_atoms_that_hold_it": {"Hf": 2.61, "O": -1.31}}, "the_slab's_gap_on_these_k_points_eV": 4.37}, "frozen_removal_energy": {"about": "The energy to take the kicked atoms far away with every atom frozen, theirs and the slab's, as single points on the r²SCAN structure. The slab and the free atoms are each neutral, and each the lowest that a few starting spins led to. The other methods start from r²SCAN's electronic states, and only rVV10 has long-range dispersion. Nothing relaxes, so it's more than a desorption energy.", "eV": {"r²SCAN": 22.28, "r²SCAN+rVV10": 22.79, "PBEsol": 22.78, "RPBE": 19.39, "HSE06": 22.25}, "the_methods": "agree that it costs energy", "spread_eV": 3.39, "spread_%_of_r²SCAN's": 15.2, "moments_in_r²SCAN_μB": {"free HfCl": 1, "the slab that is left": 3.0}}, "trials_in_r²SCAN": [{"kick_eV": 20.01, "outcome": "the Hf turned back", "after_fs": 272, "steps_calculated": 183, "highest_rise_of_the_group's_centre_Å": 3.8, "drift_of_the_total_energy_%_of_the_kick": 4.0}, {"kick_eV": 23.8, "outcome": "the Hf turned back", "after_fs": 633, "steps_calculated": 574, "highest_rise_of_the_group's_centre_Å": 6.64, "drift_of_the_total_energy_%_of_the_kick": 8.8}, {"kick_eV": 25.11, "outcome": "HfCl(OH)₃ leaves", "after_fs": 501, "steps_calculated": 623, "highest_rise_of_the_group's_centre_Å": 7.67, "binding_that_remains_eV": 0.09, "spare_eV": 0.55, "drift_of_the_total_energy_%_of_the_kick": 8.5}, {"kick_eV": 31.5, "outcome": "HfClO(OH) leaves", "after_fs": 198, "steps_calculated": 152, "highest_rise_of_the_group's_centre_Å": 7.18, "kinetic_energy_along_the_normal_eV": 12.79, "binding_that_remains_eV": 0.04, "spare_eV": 12.34, "drift_of_the_total_energy_%_of_the_kick": 2.4}], "the_slowest_flight_that_left": {"about": "In r²SCAN, after the kick of 25.11 eV. The rise, the kinetic energy and the pull are along the normal, for the centre of mass of the kicked atoms with any ligands that hung on them, less any that have broken away. Their moment is that within the PAW spheres, which hold only part of it.", "columns": ["fs", "rise_Å", "kinetic_energy_eV", "the_cell's_potential_energy_eV", "pull_back_eV_per_Å", "moment_μB"], "rows": [[11.8, 0.55, 22.51, 2.36, 7.48, 0.0], [22.3, 1.01, 19.24, 4.51, 6.56, 0.0], [35.8, 1.54, 15.87, 6.57, 6.3, 0.0], [49.3, 2.03, 12.77, 8.68, 6.3, 0.0], [64.3, 2.5, 9.92, 10.74, 5.71, 0.0], [82.3, 3.0, 7.12, 12.01, 5.64, 0.0], [104.8, 3.51, 4.5, 14.26, 4.79, 0.0], [133.3, 4.0, 2.52, 15.5, 2.26, 0.0], [167.43, 4.5, 2.19, 15.39, 1.3, 0.0], [204.72, 5.0, 1.34, 17.15, 3.77, 0.0], [255.43, 5.5, 0.83, 17.55, -0.26, 0.0], [309.36, 6.0, 0.77, 16.55, -1.38, 0.0], [369.41, 6.5, 1.05, 18.63, -0.43, 0.0], [423.79, 7.01, 1.24, 18.31, 1.36, 0.0], [479.97, 7.5, 0.8, 17.7, 0.7, 0.0]], "hardest_pull_eV_per_Å": 7.56, "at_a_rise_of_Å": 0.62, "as_HfCl(OH)₃_comes_clear": {"angle_from_the_normal_deg": 28, "kinetic_energy_of_its_sideways_motion_eV": 0.26, "kinetic_energy_of_its_rotation_and_vibration_eV": 2.0, "kinetic_energy_of_the_slab_eV": 6.06, "largest_move_of_an_atom_of_the_slab_Å": 3.4}}, "tests_of_the_method": {"The frozen removal energy in r²SCAN on a shifted 2×2 mesh": {"eV": 22.3, "difference_eV": 0.02, "difference_%": 0.1}}, "structure": {"about": "In Å, with atoms counted from 0.", "cell": [[10.179, 0.0, 0.0], [0.0, 10.368, 0.0], [0.0, 0.0, 27.1]], "symbols": ["H", "H", "H", "H", "H", "H", "H", "H", "N", "N", "N", "N", "O", "O", "O", "O", "H", "H", "H", "H", "O", "O", "O", "O", "Hf", "Hf", "Hf", "Hf", "Hf", "Hf", "Hf", "Hf", "O", "O", "O", "O", "O", "O", "O", "O", "O", "O", "Hf", "Hf", "O", "O", "O", "O", "Hf", "Hf", "O", "O", "O", "O", "Hf", "Hf", "O", "O", "N", "H", "H", "O", "O", "Hf", "Hf", "O", "O", "O", "O", "Hf", "Hf", "O", "O", "O", "O", "Hf", "Hf", "O", "O", "N", "H", "H", "O", "O", "Hf", "Hf", "O", "O", "O", "O", "Hf", "Hf", "O", "O", "O", "O", "Hf", "Hf", "O", "O", "N", "O", "O", "Hf", "Hf", "O", "O", "O", "O", "Hf", "Hf", "O", "O", "O", "O", "Hf", "Hf", "O", "O", "N", "H", "H", "H", "H", "H", "H", "Cl", "H", "Cl", "H", "H", "H"], "positions": [[9.374, 1.047, 2.0], [4.287, 6.232, 2.0], [9.374, 6.232, 2.001], [4.284, 1.05, 2.001], [3.101, 7.232, 2.486], [8.188, 2.046, 2.488], [8.187, 7.23, 2.488], [3.098, 2.048, 2.49], [3.769, 6.544, 2.813], [8.857, 1.359, 2.814], [8.856, 6.543, 2.814], [3.767, 1.36, 2.815], [9.518, 9.146, 3.258], [4.428, 9.146, 3.258], [4.429, 3.962, 3.258], [9.518, 3.962, 3.258], [0.519, 5.203, 3.366], [5.608, 0.019, 3.366], [0.518, 0.019, 3.366], [5.607, 5.203, 3.37], [1.146, 5.924, 3.638], [1.145, 0.739, 3.639], [6.234, 0.739, 3.64], [6.234, 5.924, 3.642], [2.993, 4.974, 4.156], [8.082, 4.974, 4.157], [8.082, 10.158, 4.157], [2.992, 10.158, 4.157], [10.161, 2.412, 4.382], [5.071, 7.597, 4.382], [5.071, 2.412, 4.382], [10.16, 7.596, 4.382], [1.775, 3.385, 4.637], [1.775, 8.568, 4.637], [6.864, 8.569, 4.637], [6.864, 3.384, 4.637], [3.574, 6.424, 5.47], [8.664, 1.239, 5.47], [8.663, 6.423, 5.471], [3.574, 1.24, 5.471], [4.03, 9.081, 5.783], [5.876, 1.687, 6.307], [7.536, 2.789, 6.656], [4.712, 5.411, 7.107], [6.407, 4.298, 7.378], [3.148, 6.536, 8.037], [8.698, 9.055, 8.384], [0.365, 0.886, 8.953], [2.049, 4.945, 9.26], [4.297, 2.383, 9.703], [6.004, 3.483, 10.037], [2.759, 6.403, 10.59], [8.31, 9.079, 11.082], [5.055, 6.893, 11.6], [6.669, 2.869, 11.966], [9.127, 0.146, 12.376], [5.538, 4.367, 12.649], [2.655, 6.843, 13.179], [9.951, 11.46, 14.354], [9.52, 12.375, 14.524], [6.655, 5.648, 13.081], [-1.064, 14.264, 5.787], [0.786, 6.875, 6.306], [2.458, 7.96, 6.649], [-0.382, 10.598, 7.099], [1.333, 9.493, 7.344], [-1.947, 11.72, 8.029], [3.63, 14.235, 8.372], [-4.71, 6.09, 8.965], [-3.016, 10.165, 9.311], [-0.849, 7.539, 9.692], [0.891, 8.629, 9.947], [-2.331, 11.61, 10.598], [3.19, 14.275, 11.018], [-0.025, 11.995, 11.568], [1.611, 7.937, 11.84], [3.834, 5.448, 12.255], [0.634, 9.423, 12.665], [-2.838, 11.552, 13.099], [3.302, 14.652, 14.222], [3.262, 13.629, 14.076], [4.048, 14.835, 14.892], [4.031, 14.266, 5.783], [5.876, 6.872, 6.308], [7.536, 7.974, 6.656], [4.712, 10.596, 7.108], [6.407, 9.482, 7.378], [3.148, 11.72, 8.037], [8.698, 14.239, 8.385], [0.365, 6.07, 8.954], [2.049, 10.129, 9.26], [4.297, 7.567, 9.703], [6.004, 8.667, 10.037], [2.759, 11.587, 10.59], [8.31, 14.264, 11.082], [5.055, 12.077, 11.6], [6.669, 8.053, 11.966], [9.128, 5.329, 12.377], [5.538, 9.551, 12.649], [2.655, 12.027, 13.179], [9.951, 16.645, 14.354], [-1.064, 9.08, 5.787], [0.787, 1.691, 6.306], [2.458, 2.776, 6.649], [-0.382, 5.413, 7.099], [1.333, 4.308, 7.344], [-1.947, 6.536, 8.03], [3.63, 9.051, 8.373], [-4.709, 0.906, 8.965], [-3.016, 4.981, 9.311], [-0.849, 2.355, 9.692], [0.891, 3.445, 9.947], [-2.332, 6.426, 10.598], [3.19, 9.091, 11.017], [-0.025, 6.811, 11.568], [1.611, 2.753, 11.84], [3.835, 0.264, 12.255], [0.634, 4.238, 12.666], [-2.838, 6.368, 13.099], [3.304, 9.467, 14.222], [2.417, 9.764, 14.624], [3.261, 8.444, 14.075], [2.413, 14.947, 14.62], [10.966, 11.571, 14.272], [10.966, 16.757, 14.272], [9.519, 17.56, 14.524], [8.086, 8.923, 14.181], [4.052, 9.648, 14.89], [8.087, 3.739, 14.182], [-3.524, 10.832, 13.081], [9.739, 10.857, 15.144], [9.739, 16.042, 15.144]], "held_atoms": [0, 1, 2, 3, 4, 5, 6, 7, 8, 9, 10, 11, 12, 13, 14, 15, 16, 17, 18, 19, 20, 21, 22, 23, 24, 25, 26, 27, 28, 29, 30, 31, 32, 33, 34, 35, 36, 37, 38, 39], "kicked_atoms": [54, 128], "direction_of_the_kick": [0, 0, 1], "moves_of_over_0.2_Å_by_the_end_of_the_trial_at_25.11_eV": {"O 50": [-0.11, 0.09, 0.2], "O 52": [-0.22, -0.36, -0.01], "O 53": [0.16, 0.01, 0.23], "Hf 54": [1.41, 1.83, 7.69], "Hf 55": [0.28, -0.32, -0.53], "O 56": [1.31, 1.73, 7.01], "N 58": [-1.56, 0.32, -1.03], "H 59": [-2.15, -0.66, -1.29], "H 60": [1.22, 0.93, 0.91], "O 68": [0.08, 0.18, 0.07], "Hf 69": [-0.2, -0.11, -0.03], "O 71": [-0.48, 0.54, 0.34], "O 72": [0.19, -0.36, -0.12], "O 73": [0.14, -0.11, 0.39], "O 74": [0.25, -0.18, -0.09], "Hf 75": [0.03, 0.12, 0.28], "Hf 76": [0.05, 0.15, 0.22], "O 77": [0.14, 0.06, 0.3], "O 78": [0.1, 1.92, 5.69], "N 79": [1.06, 0.24, -0.1], "H 80": [1.46, 1.58, 0.95], "H 81": [3.05, 2.33, 5.04], "O 89": [0.06, 0.21, -0.13], "O 92": [-0.28, 0.18, 0.29], "O 94": [1.22, 1.31, 7.35], "O 95": [0.45, 0.03, 3.36], "Hf 96": [-0.26, 0.34, 0.29], "Hf 97": [0.21, 0.24, 0.03], "O 98": [-0.46, -0.06, 0.65], "O 99": [0.1, 0.08, 0.37], "N 100": [0.05, 0.18, -0.26], "O 108": [-0.1, 0.1, 0.19], "O 112": [0.36, -0.56, 0.03], "O 113": [-0.33, -0.13, -0.16], "O 114": [0.29, 0.04, -0.19], "Hf 115": [0.15, -0.13, 0.21], "Hf 116": [0.4, 0.39, 2.07], "O 117": [-0.37, -0.32, -0.09], "O 118": [0.23, 0.13, -0.02], "N 119": [-0.18, 0.89, 2.04], "H 120": [0.68, 1.29, 2.38], "H 121": [-1.1, 1.77, 1.87], "H 122": [2.15, -1.06, -0.6], "H 123": [-2.27, 1.13, -1.28], "H 124": [-0.2, -0.45, 0.24], "H 125": [0.5, 0.24, -0.13], "Cl 126": [0.02, 0.3, -0.13], "H 127": [-0.62, -0.17, 1.78], "Cl 128": [-0.16, -0.83, 7.6], "H 129": [0.98, 2.16, 4.93], "H 130": [-1.3, 0.95, -0.8], "H 131": [0.49, 0.25, 3.19]}}, "run_times": ["r²SCAN relaxation in VASP (132 atoms): 602 s on 32 vCPUs (Intel Xeon).", "single point in VASP (r²SCAN), 6 runs (124 to 132 atoms): 91 to 1,500 s each on 32 vCPUs (AMD EPYC).", "single points of a free atom or molecule in VASP, in several spin states (r²SCAN), 3 runs (2 to 8 atoms): 170 to 204 s each on 16 vCPUs (AMD EPYC).", "a leg of a r²SCAN trajectory in VASP, 17 runs (132 atoms): 731 to 4,856 s each on 32 vCPUs (AMD EPYC, Intel Xeon).", "single points in VASP (r²SCAN, r²SCAN+rVV10, PBEsol, RPBE), 2 runs (130 to 132 atoms): 208 to 2,294 s each on 32 vCPUs (AMD EPYC, Intel Xeon).", "single points of a free atom or molecule in VASP, in several spin states (r²SCAN, r²SCAN+rVV10, PBEsol, RPBE) (2 atoms): 415 s on 16 vCPUs (AMD EPYC).", "r²SCAN single point in VASP, with Bader's charges by critic2 (132 atoms): 155 s on 32 vCPUs (AMD EPYC).", "single points in VASP (r²SCAN, HSE06), 2 runs (130 to 132 atoms): 737 to 1,999 s each on 32 vCPUs (AMD EPYC).", "single points of a free atom or molecule in VASP, in several spin states (r²SCAN, HSE06) (2 atoms): 264 s on 16 vCPUs (AMD EPYC)."]}